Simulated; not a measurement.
{"formula": "YAu4Al3", "space_group": "P4/mmm", "property": "Mössbauer parameters", "of": {"nucleus": "197Au"}, "method": {"name": "r²SCAN", "program": "dft", "known_error": "Those of linear gold(I) were 11 to 38% too small, and those of square-planar gold(III) up to 1.9 mm/s off, most of all where the measured one is near zero."}, "notes": ["Spin–orbit coupling is left out, which can move the gradients at and beside Au. In our tests it moved some heavy elements' by next to nothing, and Bi's in Bi₂Se₃ by over half.", "The line was fitted to shifts from −1.47 to +2.45 mm/s, so one outside that range may be further off."], "structure": {"cell": {"a": 4.372, "c": 8.044}, "sites": [["Y", "1a", 0, 0, 0], ["Au", "4i", 0, 0.5, 0.3167], ["Al", "1b", 0, 0, 0.5], ["Al", "2h", 0.5, 0.5, 0.1567]], "relaxed_in": "r²SCAN", "starting_structure": "a calculated one from the Alexandria database"}, "values": {"sites": {"Au": {"isomer_shift_mm_per_s": null, "quadrupole_splitting_mm_per_s": -0.93, "Vzz_1e21_V_per_m2": -8.64, "asymmetry": 0.32, "Vzz_axis": "along c"}}}, "ground_state": {"method": "r²SCAN", "program": "dft", "energy_above_hull_meV_per_atom": 105, "magnetic_order": "none"}, "notes_on_the_results": {"notes": ["The parameters are for atoms at rest. Velocities are for the γ ray of 77.3 keV. The splitting has the sign of eQVzz, for the ground level's tabulated quadrupole moment Q of +547 mb (Stone, IAEA, INDC(NDS)-0833, 2021).", "At Au the isomer shift comes out as +3.85 mm/s.", "By Löwdin's projections in the DFT code, Au's d orbitals hold 9.62 electrons, and dxy + dx²−y² − (dxz + dyz)/2 − dz² is +0.01, with z along the axis of Vzz. These counts move charge from anions to cations, so they compare only between sites with like neighbours, and to about 0.03 electron. A positive imbalance makes Vzz more positive, but uneven p orbitals, which aren't counted, often outweigh it.", "The isomer shift is against a source in Pt, from the density at the nucleus by a straight line that is fitted to the measured shifts of 12 sites. It misses those by nearly a fifth of their range, so the shift isn't given as a value."]}, "run_times": {"this_property": ["r²SCAN single point with electric field gradients (8 atoms, 2,366 k-points): 94 s on 4 vCPUs (Intel Xeon).", "r²SCAN single point with electric field gradients on a coarser k-mesh as a check (8 atoms, 1,210 k-points): 38 s on 4 vCPUs (Intel Xeon).", "r²SCAN single point (8 atoms, 576 k-points): 27 s on 4 vCPUs (Intel Xeon).", "Together these used 11 vCPU-minutes."]}}